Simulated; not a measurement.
{"formula": "VTe2", "space_group": "R-3m", "property": "electric field gradients and quadrupole couplings", "method": {"name": "r²SCAN+rVV10", "program": "dft", "known_error": "In our tests on 74 crystals, none a known magnet or with a U, 83 quadrupole couplings lay typically 10% from the measured ones, but small ones can be far off, and in four salts with nearly degenerate d orbitals Fe's Mössbauer splittings were mostly 1.6 to 3 times too large."}, "notes": ["The gradients are for atoms at rest. Vzz is the tensor's principal value of largest size. A coupling is the size of eQVzz/h, for the isotope's tabulated quadrupole moment Q (Stone, IAEA, INDC(NDS)-0833, 2021). A site's number counts its element's sites in the structure's order.", "Spin–orbit coupling is left out, which can move the gradients at and beside Te. In our tests it moved some heavy elements' by next to nothing, and Bi's in Bi₂Se₃ by over half.", "The gradients are those of the magnetic state, whose order, uneven filling of the orbitals or slight distortion can give a site a gradient or an asymmetry that the structure's symmetry forbids. Where it makes a site's atoms differ, the largest is given. An NQR line leaves out the hyperfine field of that order, which would split it.", "The remaining notes are on the crystal's structure and ground state.", "r²SCAN+rVV10 can give a metal moments that are too large, or that the real one lacks, and can choose the wrong order."], "caution": "Some of these results are doubtful; see the notes after them.", "structure": {"cell": {"a": 3.618, "c": 82.852}, "sites": [["V", "6c", 0, 0, 0.0416], ["V", "6c", 0, 0, 0.4583], ["Te", "6c", 0, 0, 0.1041], ["Te", "6c", 0, 0, 0.1458], ["Te", "6c", 0, 0, 0.2708], ["Te", "6c", 0, 0, 0.3125]], "relaxed_in": "r²SCAN+rVV10", "starting_structure": "a calculated one from the Open Quantum Materials Database"}, "values": {"sites": {"V1": {"Vzz_1e21_V_per_m2": -5.18, "asymmetry": 0.0, "Vzz_axis": "along c", "isotope": "51V", "quadrupole_coupling_size_MHz": 6.51, "highest_NQR_line_MHz": 1.39}, "V2": {"Vzz_1e21_V_per_m2": -5.09, "asymmetry": 0.0, "Vzz_axis": "along c", "isotope": "51V", "quadrupole_coupling_size_MHz": 6.4, "highest_NQR_line_MHz": 1.37}, "Te1": {"Vzz_1e21_V_per_m2": -15.7, "asymmetry": 0.0}, "Te2": {"Vzz_1e21_V_per_m2": -15.1, "asymmetry": 0.0}, "Te3": {"Vzz_1e21_V_per_m2": -15.0, "asymmetry": 0.0}, "Te4": {"Vzz_1e21_V_per_m2": -14.9, "asymmetry": 0.0}}}, "ground_state": {"method": "r²SCAN+rVV10", "program": "dft", "energy_above_hull_meV_per_atom": 138, "magnetic_order": "antiferromagnetic", "kind_of_order_is_decided_in_this_method": false}, "notes_on_the_results": {"notes": ["By Löwdin's projections, V1's d orbitals hold 3.92 electrons, and dxy + dx²−y² − (dxz + dyz)/2 − dz² is −0.16, with z along the axis of Vzz; V2's d orbitals hold 3.92 electrons, and dxy + dx²−y² − (dxz + dyz)/2 − dz² is −0.15, with z along the axis of Vzz. These counts move charge from anions to cations, so they compare only between sites with like neighbours, and to about 0.03 electron. A positive imbalance makes Vzz more positive, but uneven p orbitals, which aren't counted, often outweigh it.", "At Te1, Te2, Te3 and Te4, a coarser mesh of k-points may change the gradient by up to a quarter, or by 0.04 × 10²¹ V/m² where it is small.", "The remaining notes are on the crystal's structure and ground state.", "The crystal's relaxation moved far from the starting structure.", "The crystal's relaxation began in space group C222_1 with 12 atoms in the primitive cell, and ended within 0.03 Å of the higher symmetry of space group R-3m.", "The crystal lies 138 meV per atom above another structure of this formula, one built by analogy with a form of MnTe₂, in space group Pa-3.", "Another structure of this formula, one from the Materials Project in space group P-3m1, lies 34 meV per atom below the crystal.", "The magnetic order is undecided, since the lowest states are too close to rank with confidence.", "The ground state's bands, in r²SCAN+rVV10, touch or overlap only slightly, and that functional can close a real gap."]}, "run_times": {"this_property": ["r²SCAN+rVV10 single point with electric field gradients, 2 runs (12 atoms, spin-polarised): 3.5 min (308 k-points) and 6.0 min (648 k-points) on 16 vCPUs (AMD EPYC).", "r²SCAN+rVV10 single point (12 atoms, 308 k-points, spin-polarised): 3.5 min on 16 vCPUs (AMD EPYC).", "Together these used 3.5 vCPU-hours."]}}